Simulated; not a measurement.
{"formula": "Sr8Mn3N8", "space_group": "C2/m", "property": "relaxed structure and formation energy", "method": {"name": "r²SCAN", "program": "dft", "known_error": "On magnetic metals in our tests, it missed measured formation enthalpies by 0.08 eV per atom and volumes by 2% on average. Its competing phases and elements may have used any of our builds. Put on one zero, their energies agreed within 0.13 meV per atom in nine of ten, but about one magnetic run in fifty ended in another state."}, "notes": ["A learned potential took the relaxation's first steps, and DFT finished it. No distortion of lower symmetry was looked for, except any that an order of spins or orbitals brings, so the crystal may be unstable against one.", "The hull is built from a list of measured and predicted phases of these elements, in the same method. Most of those were relaxed by a learned potential and then loosely by DFT, which in a few left the potential's cell as it was.", "In our tests the cohesive energies of 22 transition metals missed by 0.4 eV per atom on average, and a compound carries its elements' errors in proportion.", "The states at the Fermi level are averaged over about 0.1 eV.", "A label such as Sr1 counts that element's sites, in the structure's order.", "The formation energy is relative to fcc Sr (ferromagnetic in r²SCAN, unlike the real metal; the moments lower that metal by about 8 meV per Sr atom), antiferromagnetic δ-Mn (lower in r²SCAN than its usual form) and N₂ molecules.", "Our list of phases has no other structure of this formula, so none was compared.", "r²SCAN can give a metal moments that are too large, or that the real one lacks, and can choose the wrong order."], "caution": "Some of these results are doubtful; see the notes after them.", "values": {"formation_energy_eV_per_atom": -0.85, "energy_above_hull_meV_per_atom": 17, "cohesive_energy_eV_per_atom": 4.13, "band_gap_eV": 0.0, "states_at_fermi_level_per_eV_per_atom": 0.24, "unenhanced_sommerfeld_coefficient_mJ_per_K2_per_mol_of_atoms": 0.56, "density_g_per_cm3": 4.46, "volume_Å3_per_atom": 19.17, "magnetic_order": "ferrimagnetic", "kind_of_order_is_decided_in_this_method": true, "net_moment_μB_per_formula_unit": 1.0, "dimensions_of_bonding": 3, "is_polar": false, "nearest_neighbours_Å": {"Mn–N": 1.71, "Sr–N": 2.53}, "neighbours": {"Sr1": "5 N (1 at 2.53, 2 at 2.68 and 2 at 2.97 Å) [SrN₅ square pyramid]", "Sr2, Sr3 and Sr4": "5 N at 2.62 to 2.82 Å", "Mn1": "2 N at 1.89 Å (180° apart)", "Mn2": "3 N (1 at 1.71, 1 at 1.73 and 1 at 1.78 Å) [MnN₃ trigonal plane]", "N1, N2, N3 and N4": "1 Mn at 1.71 to 1.89 Å and 5 Sr at 2.53 to 2.97 Å"}, "shortest_distances_of_other_pairs_Å": {"Sr–Mn": 3.08, "Sr–Sr": 3.58}, "lowest_mixture_of_other_formulas": [{"formula": "Sr3MnN3", "space_group": "P6_3/m", "share_of_atoms": 0.983, "formation_energy_eV_per_atom": -0.883, "structure_is_from": "the Materials Project"}, {"formula": "Mn", "share_of_atoms": 0.018}], "energy_above_that_mixture_meV_per_atom": 17}, "structure": {"cell": {"a": 18.904, "b": 5.316, "c": 7.574, "beta": 106.82}, "sites": [["Sr", "4i", 0.0952, 0, 0.4716], ["Sr", "4i", 0.1686, 0, 0.9636], ["Sr", "4i", 0.3017, 0, 0.6926], ["Sr", "4i", 0.4707, 0, 0.2491], ["Mn", "2a", 0, 0, 0], ["Mn", "4i", 0.3118, 0, 0.2937], ["N", "4i", 0.0268, 0, 0.7784], ["N", "4i", 0.2253, 0, 0.3278], ["N", "4i", 0.3222, 0, 0.0768], ["N", "4i", 0.3918, 0, 0.4872]], "relaxed_in": "r²SCAN", "before_relaxation": {"source": "a calculated one from the Materials Project", "space_group": "C2/m", "cell": {"a": 18.83, "b": 5.333, "c": 7.544, "beta": 106.47}, "sites": [["Sr", "4i", 0.0998, 0, 0.4531], ["Sr", "4i", 0.168, 0, 0.9717], ["Sr", "4i", 0.3, 0, 0.6958], ["Sr", "4i", 0.4713, 0, 0.2339], ["Mn", "2a", 0, 0, 0], ["Mn", "4i", 0.3143, 0, 0.2967], ["N", "4i", 0.0246, 0, 0.7951], ["N", "4i", 0.2261, 0, 0.3319], ["N", "4i", 0.3225, 0, 0.0735], ["N", "4i", 0.3948, 0, 0.4879]]}}, "notes_on_the_results": {"notes": ["Through its 5 N, Sr1 shares edges with 7 Sr, and corners with 6 Sr (Sr–N–Sr 79 to 166°) and 5 Mn. Through their 5 N, Sr2 and Sr3 each share edges with 6 Sr and 1 Mn, and corners with 8 Sr (Sr–N–Sr 79 to 174°) and 3 Mn. Through its 5 N, Sr4 shares edges with 7 Sr and 1 Mn, and corners with 6 Sr (Sr–N–Sr 102 to 174°) and 3 Mn. Through its 2 N, Mn1 shares corners with 10 Sr. Through its 3 N, Mn2 shares edges with 3 Sr, and corners with 9 Sr.", "It has no gap, as the valence and conduction bands overlap, by at least 0.52 eV.", "Without a U, r²SCAN may turn an insulating nitride with moments into a metal: in our tests HSE06 opened a gap of over 0.3 eV in 12 of 40 such metals."]}, "run_times": {"relaxation_and_ground_state": ["The learned potential PET-OMat, first guess at the structure, which DFT may not use (19 atoms): 9 s on 4 vCPUs (Intel Xeon).", "r²SCAN single point (19 atoms, 36 k-points, spin-polarised): 16 s on 4 vCPUs (AMD EPYC 9R45).", "r²SCAN single point (19 atoms, 240 k-points, spin-polarised): 29 s on 16 vCPUs (AMD EPYC).", "r²SCAN relaxation, 4 runs: from 28 s (19 atoms, 135 k-points, spin-polarised, 8 steps) to 1.7 min (38 atoms, 36 k-points, spin-polarised, 6 steps) on 16 vCPUs (AMD EPYC), summing to 3.5 min.", "r²SCAN single point, 36 runs: from 9 s (19 atoms, 120 k-points, light settings) to 59 s (38 atoms, 60 k-points, spin-polarised, light settings) on 16 vCPUs (AMD EPYC), summing to 14 min.", "r²SCAN relaxation, 4 runs (spin-polarised): from 42 s (38 atoms, 54 k-points, 5 steps) to 58 s (19 atoms, 120 k-points, 8 steps) on 16 vCPUs (AMD EPYC), summing to 3.3 min.", "r²SCAN single point with band energies, 5 runs (19 atoms, 240 k-points, spin-polarised): from 29 s (bands at 11 k-points) to 56 s (bands at 193 k-points) on 16 vCPUs (AMD EPYC), summing to 3.1 min.", "Together these used 6.5 vCPU-hours."]}}